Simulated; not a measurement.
{"title": "A matched pair for the selective deposition of Mo: MoCl₅, with EtOH as the inhibitor, on Ru(0001) and on SiO₂", "precursor": "MoCl₅ [molybdenum pentachloride]", "inhibitor": "EtOH [ethanol]", "co-reactant": "H₂ [hydrogen]", "series": ["Selective deposition: MoCl₅ [molybdenum pentachloride], after EtOH [ethanol], on two surfaces. The first is each member in turn, and the second is amorphous SiO₂ with 4.1 OH per nm²", "Selective deposition: each precursor, after EtOH [ethanol], on two surfaces. The first is bare Ru(0001), and the second is amorphous SiO₂ with 4.1 OH per nm²", "Selective deposition: MoCl₅ [molybdenum pentachloride], after each inhibitor, on two surfaces. The first is bare Ru(0001), and the second is amorphous SiO₂ with 4.1 OH per nm²"], "method": "Plane-wave PAW DFT, on periodic slabs. Learned potentials quenched any glass and proposed the poses and paths, and r²SCAN+rVV10 refined the lowest, so it gives the structures, bond lengths and charges. The other functionals' energies are single points on those structures, with hybrids only where the slab has a gap. A lower pose or path may exist, and only a few sorts of first reaction were searched. On a layer those were up to three sorts at what is left of the surface, and one attack on the inhibitor.", "known_errors": "Such calculations failed our test of whether they predict a measured selectivity. A kinetic rule, which we fixed beforehand, turned their energies into a call of growth on one surface, on the other, or with no selectivity. It was right for 22 of 50 published cases (44%), where always saying “no selectivity” is right for 25. Of the 25 selective cases it got 6 and had 3 backwards, and it called 9 of the other 25 selective. Where all the functionals agreed it was right for 19 of 38. On 24 further cases it got 11, as does that same guess. This tests the slabs, the energies and that rule together, and says nothing of any one energy's accuracy. The simpler comparisons of rates that are given here weren't tested themselves, and neither they nor the methods' agreement should be read as a forecast of whether or where a film grows. Each surface is one small, ideal patch, which is taken to stay as it is. A rate is that of the most reactive site that was found, however scarce, so a face with few such sites can seem as reactive as one with many. Steps, grain boundaries, dirt, later reactions, the precursor's decomposition in the gas and the growth of nuclei are left out, so a ratio of first steps' rates isn't a film's selectivity. This method's transition states missed our check against measurements: r²SCAN+rVV10 put 18 of 19, mostly of small molecules on silicon and metals, lower against the gas than experiments do, and was off by 0.38 eV on average (76% of their mean size, or 3.7 decades in a rate at 250 °C), and rev-vdW-DF2 by 0.30 eV (59%). A second check judged r²SCAN+rVV10's mean errors by pass marks that we fixed beforehand. Its measurements are mostly of small molecules, and its desorptions mostly of weakly bound ones, near 200 K. The 55 free-energy barriers to desorption from metals were 22% off, mostly too high, which passes, but is no better than guessing one value for all (rev-vdW-DF2 was 30% off, mostly too low, and misses). Without Au and Ag r²SCAN+rVV10's error is 32%, which would miss. The 31 on bare oxides and graphite were 18% off, which passes (rev-vdW-DF2 was 29% off, and misses). The 20 prefactors of desorption were 1.5 decades off, mostly too high, which only just passes, but is no better than guessing one value for all. The 16 free-energy barriers to a first reaction on metals were 26% off, mostly too low, which misses (rev-vdW-DF2 was 26% off, mostly too low, and misses). The 14 free-energy barriers to a layer's decomposition on metals were 51% off, mostly too high, which misses, and is no better than guessing one value for all (rev-vdW-DF2 was 50% off, and misses). The worst was four times too high, in a perfect layer that left its fragments no free site, and 3 more layers gave no value. The 10 chances that a precursor reacts at a collision were 4.2 decades off, too high in 8, which misses, and is no better than guessing one value for all (rev-vdW-DF2 was 4.0 decades off, too high in 8, and misses). About half of those references are our estimates from the dose that saturates a face, whereas the calculation is for its best site. The 12 chances that H₂ or CH₄ reacts at a collision with a metal were 1.6 decades off, too high in 12, which passes (rev-vdW-DF2 was 1.0 decades off, too high in 10, and passes). The 43 full layers' densities were 27% off, which misses. On metals the outcome was right for 42 of 43 molecules that react on heating, and 18 of 27 that leave whole, which misses. Another 5 of its slowest cases hadn't ended. No rate was checked for a precursor of Mo, Ru or Hf, on a native oxide, or for any precursor on a layer. The SiO₂ slab isn't in its lowest form. The values here count from the slab as it was prepared, unless they say otherwise.", "definitions": "Energies are electronic ones, in eV, with no zero-point term. A binding energy, a top and a reaction energy count from the surface and the molecule apart, and are negative where they lie lower. A reaction's top is its highest saddle, or what stands in for one, and its products may lie higher still. Its barrier is that top above the whole molecule's bound state, as it's given. No barrier was searched between that state and the gas or a path's start, so the desorption barrier is taken as the binding's size. A reaction's values are those of the site where its path was followed, and its product may lie lower at another. A table of the fastest reaction's rates takes each method's own fastest at each temperature. But on a layer each reaction's way in from the gas was followed too, and gives the top where it's the harder step. A layer's loss counts from the intact layer, with any co-reactant apart. It's that of one of the better-held molecules, so a weaker one may go sooner, and the last ones later. A method that has no value for it is given r²SCAN+rVV10's in the fates. Those and the uptakes are a freshly dosed layer's, before any co-reactant. A star marks what is bound to the surface, and ·H a molecule or ligand that has taken up a hydrogen.", "rates": {"about": "Rates are by transition-state theory, from each named method's energies on r²SCAN+rVV10's structures, with a value for each temperature. The spread is the range of the methods' logarithms. rev-vdW-DF2 and optB88-vdW are close kin, so their agreement shows little. Gases are ideal, with their translation, rigid rotation, symmetry number and spin. Calculated vibrations are r²SCAN+rVV10's harmonic ones, of the whole molecule and of the surface's light atoms that it engages. A small imaginary one counts as real, and any under 50 cm⁻¹ is raised to that. Vibrations from the clean face are r²SCAN+rVV10's harmonic ones for the same sort of state without the inhibitor, so they leave out any entropy that crowding takes. Estimated vibrations come from a rule of ours, which turns a gas's rigid motions into soft vibrations and is fitted to calculated ones, so their prefactors are only typical ones. On 919 calculated states, most of them outside that fit, it misses the free energy's thermal part by 12% on average (about 13-fold in a rate at 280 °C), and by far more with bulky ligands, so it's shifted to match a like calculated state where there is one. Every site is taken to cover 0.2 nm², to match the calculated one, to ignore its neighbours and to trap each molecule that strikes it while it's empty. Desorption follows from that by detailed balance. “At once” marks a constant over kT/h, about 10¹³ s⁻¹, where this theory fails and no spread is given. A reaction's rate is how fast an unreacted site is converted for good, if that were its only reaction. A product can fall back until its by-product leaves, or until a further step uses it up, which is assumed to take a second. Only the time that a site spends unreacted is counted, so a rate can exceed that step's. A layer's group that leaves as a molecule counts as lost only once it's in the gas. An H atom that splits off an arriving molecule on a metal is assumed not to return. The rate includes the wait for a molecule, so it can't exceed the collisions, and methods that all reach that limit may still differ on the barrier. Tunnelling, other conformers and a weakly bound molecule's free gliding are left out, so the spread isn't the whole error. These are single steps on an ideal face, and not rates of growth.", "celsius": [250, 400, 550], "pressures_Pa": {"precursor": 10, "inhibitor": 100, "co-reactant": 100}}, "surfaces": {"Ru(0001)": {"is": "bare Ru(0001)", "work_function_eV": {"r²SCAN+rVV10": 5.15}}, "SiO₂": {"is": "amorphous SiO₂ with 4.1 OH per nm²", "note": "This is one patch of 1.5 nm² of one glass, whose sites differ from each other and from other patches'. It has strained small rings, and hollows about 5 Å deep.", "slab's_band_edges_from_the_vacuum_eV": {"r²SCAN+rVV10": {"highest_filled": -8.15, "lowest_empty": -1.93}, "HSE06-D3(BJ)": {"highest_filled": -9.09, "lowest_empty": -1.75}}}}, "precursor_on_the_clean_surfaces": {"Ru(0001)": {"cell": "1.01 nm², 64 atoms before the gas, 3×3 k-points and 510 eV", "whole_molecule": {"held_by": "3 bonds between its Mo and the face's Ru and 6 bonds between its Cl and the face's Ru", "shortest_distances_Å": {"its Mo to the face's Ru": 2.47, "its Cl to the face's Ru": 2.39}, "its_most_stretched_bond": "Mo–Cl, by 16%", "bader_charge_of_the_bound_molecule_e": -1.02, "binding_energy_eV": {"r²SCAN+rVV10": -5.96, "rev-vdW-DF2": -5.23, "optB88-vdW": -5.1, "spread": "0.86 eV (14%)"}, "vibrations": "calculated", "desorption": {"log10_prefactor_per_second_at_400_C": 18.1, "log10_rate_constant_per_second": {"r²SCAN+rVV10": [-37.9, -25.4, -17.5], "rev-vdW-DF2": [-30.9, -19.9, -13.0], "optB88-vdW": [-29.7, -19.0, -12.2], "spread": [8.2, 6.4, 5.3]}}}, "fastest_reaction_by_r²SCAN+rVV10_at_400_C": {"equation": "MoCl₅ → MoCl₄* + Cl*", "doubts": ["Some of these results are doubtful; see the notes after them."], "sort": "scission of its Mo–Cl bond", "lengths_at_its_top_Å": {"Mo–Cl, parting": 3.09}, "bader_charge_of_the_gas's_atoms_at_its_end_e": -1.36, "reaction_energy_eV": {"r²SCAN+rVV10": -6.77, "rev-vdW-DF2": -5.88, "optB88-vdW": -5.75, "spread": "1.02 eV (15%)"}, "vibrations": "calculated", "log10_prefactor_per_second_at_400_C": 12.7, "notes_on_the_results": {"doubts": ["Its reaction energy is that of a lower form of the product, to which no way was calculated."]}}}, "SiO₂": {"cell": "1.45 nm², 101 atoms before the gas, 1×1 k-points and 540 eV", "whole_molecule": {"held_by": "1 bond between its Mo and the face's O and 1 hydrogen bond between its Cl and the face's H", "shortest_distances_Å": {"its Mo to the face's O": 2.28, "its Cl to the face's H": 2.11}, "bader_charge_of_the_bound_molecule_e": -0.04, "binding_energy_eV": {"r²SCAN+rVV10": -1.08, "rev-vdW-DF2": -0.9, "optB88-vdW": -1.18, "HSE06-D3(BJ)": -1.15, "spread": "0.28 eV (26%)"}, "vibrations": "calculated", "desorption": {"log10_prefactor_per_second_at_400_C": 17.6, "log10_rate_constant_per_second": {"r²SCAN+rVV10": [8.3, 10.4, 11.7], "rev-vdW-DF2": [10.0, 11.7, 12.8], "optB88-vdW": [7.4, 9.7, 11.1], "HSE06-D3(BJ)": [7.6, 9.9, 11.3], "spread": [2.6, 2.0, 1.7]}}}, "fastest_reaction_by_r²SCAN+rVV10_at_400_C": {"equation": "O–H* + MoCl₅ → O–MoCl₄* + HCl", "doubts": ["Some of these results are doubtful; see the notes after them."], "sort": "exchange of its Cl with the face's O–H", "lengths_at_its_top_Å": {"O–H, parting": 1.83, "H–Cl, forming": 1.31, "Mo–O, forming": 1.96}, "reaction_energy_with_the_by_product_in_the_gas_eV": {"r²SCAN+rVV10": -0.2, "rev-vdW-DF2": -0.15, "optB88-vdW": -0.4, "HSE06-D3(BJ)": -0.35, "spread": "0.25 eV (125%)"}, "the_same_with_the_product_settled_to_a_lower_form_which_the_rates_do_not_use_eV": {"r²SCAN+rVV10": -0.67, "rev-vdW-DF2": -0.5, "optB88-vdW": -0.65, "HSE06-D3(BJ)": -0.72, "spread": "0.22 eV (33%)"}, "desorption_barrier_of_the_by_product_eV": {"r²SCAN+rVV10": 0.34, "rev-vdW-DF2": 0.31, "optB88-vdW": 0.4, "HSE06-D3(BJ)": 0.37, "spread": "0.09 eV (26%)"}, "vibrations": "calculated", "log10_prefactor_per_second_at_400_C": 13.3, "notes_on_the_results": {"doubts": ["Another proposed path, which might be lower, came to nothing in DFT."]}}, "other_reactions": [{"equation": "MoCl₅ → MoCl₄* + Cl*", "no_result": "DFT followed it, but its top, its product or its rate was unsound, so its values are left out. As calculated it wasn't clearly faster than those that are given, though it might be."}]}}, "inhibitor_on_the_clean_surfaces": {"Ru(0001)": {"cell": "1.01 nm², 64 atoms before the gas, 3×3 k-points and 540 eV", "whole_molecule": {"held_by": "1 bond between its O and the face's Ru", "shortest_distances_Å": {"its O to the face's Ru": 2.25}, "bader_charge_of_the_bound_molecule_e": 0.02, "binding_energy_eV": {"r²SCAN+rVV10": -1.01, "rev-vdW-DF2": -0.82, "optB88-vdW": -0.85, "spread": "0.19 eV (19%)"}, "vibrations": "calculated", "desorption": {"log10_prefactor_per_second_at_400_C": 16.1, "log10_rate_constant_per_second": {"r²SCAN+rVV10": [7.5, 9.5, 10.7], "rev-vdW-DF2": [9.3, 10.9, 11.8], "optB88-vdW": [9.0, 10.6, 11.6], "spread": [1.8, 1.4, 1.1]}}}, "fastest_reaction_by_r²SCAN+rVV10_at_400_C": {"equation": "EtOH → C₂H₅O* + H*, by C–H scission", "doubts": ["Some of these results are doubtful; see the notes after them."], "sort": "scission of one of its C–H bonds", "lengths_at_its_top_Å": {"C–H, parting": 1.52}, "bader_charge_of_the_gas's_atoms_at_its_end_e": -0.55, "vibrations": "calculated", "log10_prefactor_per_second_at_400_C": 12.1, "notes_on_the_results": {"doubts": ["By r²SCAN+rVV10 at 400 °C its H could return within a second, so its rate holds only if that H is carried off."]}}, "other_reactions": [{"equation": "EtOH → OEt* + H*, by O–H scission"}]}, "SiO₂": {"cell": "1.45 nm², 101 atoms before the gas, 1×1 k-points and 540 eV", "whole_molecule": {"held_by": "1 hydrogen bond between its O and the face's H and 1 hydrogen bond between its H and the face's O", "shortest_distances_Å": {"its O to the face's H": 1.59, "its H to the face's O": 1.91}, "bader_charge_of_the_bound_molecule_e": 0.04, "binding_energy_eV": {"r²SCAN+rVV10": -1.0, "rev-vdW-DF2": -0.98, "optB88-vdW": -1.11, "HSE06-D3(BJ)": -1.01, "ωB97M-V": -0.96, "spread": "0.15 eV (15%)"}, "vibrations": "calculated", "desorption": {"log10_prefactor_per_second_at_400_C": 16.8, "log10_rate_constant_per_second": {"r²SCAN+rVV10": [8.3, 10.2, 11.4], "rev-vdW-DF2": [8.5, 10.4, 11.5], "optB88-vdW": [7.3, 9.4, 10.7], "HSE06-D3(BJ)": [8.2, 10.1, 11.3], "ωB97M-V": [8.7, 10.5, 11.6], "spread": [1.4, 1.1, 0.9]}}}, "fastest_reaction_by_r²SCAN+rVV10_at_400_C": {"equation": "OH* + EtOH → OEt* + H₂O", "doubts": ["Some of these results are doubtful; see the notes after them."], "sort": "condensation of its O–H with the face's O–H group", "lengths_at_its_top_Å": {"O–H, parting": 1.16, "Si–O, forming": 1.79, "H–O, forming": 1.18}, "reaction_energy_with_the_by_product_in_the_gas_eV": {"r²SCAN+rVV10": -0.16, "rev-vdW-DF2": -0.16, "optB88-vdW": -0.21, "HSE06-D3(BJ)": -0.16, "ωB97M-V": -0.19, "spread": "0.05 eV (31%)"}, "desorption_barrier_of_the_by_product_eV": "The products lie under 0.1 eV higher apart than where the path ended, which may be a strained state.", "vibrations": "calculated", "log10_prefactor_per_second_at_400_C": 11.5, "notes_on_the_results": {"doubts": ["A stretch of its way has no located saddle, and a higher one may lie there.", "One of its bonds parts where no saddle was located, so its saddle is that of another stage."]}}, "other_reactions": [{"equation": "EtOH → OEt* + H*, by O–H scission, opening one of the face's Si–O bonds", "notes_on_the_results": {"doubts": ["At 400 °C its product mostly falls back.", "A path with a saddle 0.37 eV lower was passed over, for its poorer product or its other stages."]}}]}}, "inhibitor_layers": {"Ru(0001)": {"form": "a layer of C₂H₅O from EtOH, held by O–Ru bonds (EtOH → C₂H₅O* + ½ H₂)", "molecules_in_the_cell": 9, "molecules_per_nm2": 5.7, "height_Å": 4.6, "bonds_to_the_face": {"O–Ru": {"for_each_molecule": 2.6, "mean_Å": 2.17}}, "share_of_the_face_hidden_from_above": 0.93, "widest_opening_from_above_Å": 1.1, "widest_opening_with_one_missing_Å": 1.6, "energy_of_adding_the_first_eV": {"r²SCAN+rVV10": -1.15, "rev-vdW-DF2": -1.01, "optB88-vdW": -1.08, "spread": "0.14 eV (12%)"}, "loss_by_heat": {"equation": "C₂H₅O* → C₂H₄O + H*", "doubts": ["Some of these results are doubtful; see the notes after them."], "reaction_energy_with_the_by_product_in_the_gas_eV": {"r²SCAN+rVV10": 1.34, "rev-vdW-DF2": 1.13, "optB88-vdW": 1.29, "spread": "0.21 eV (16%)"}, "vibrations": "calculated", "log10_rate_per_molecule_per_second": {"r²SCAN+rVV10": [6.1, 8.7, 9.9], "rev-vdW-DF2": [8.0, 9.6, 10.3], "optB88-vdW": [7.2, 9.0, 9.8], "spread": [1.9, 0.9, 0.5]}, "notes_on_the_results": {"doubts": ["The layer is crowded, in that its weakest molecule gains 0.6 eV less than a lone one in r²SCAN+rVV10. Any one molecule's loss can relieve that, so a fast loss may only thin the layer."]}}}, "SiO₂": {"form": "a layer of C₂H₅O from EtOH, held by O–Si bonds, in place of some of the face's OH (EtOH + OH* → C₂H₅O* + H₂O)", "molecules_in_the_cell": 5, "molecules_per_nm2": 3.4, "height_Å": 2.1, "bonds_to_the_face": {"O–Si": {"for_each_molecule": 1.0, "mean_Å": 1.61}}, "hydrogen_bonds": {"the face's O–H to its O": {"for_each_molecule": 0.2, "mean_Å": 2.04}}, "share_of_the_face_hidden_from_above": 0.62, "widest_opening_from_above_Å": 4.2, "widest_opening_with_one_missing_Å": 4.8, "face's_protons_left_in_the_cell": {"O–H": 1}, "energy_of_adding_the_first_eV": {"r²SCAN+rVV10": -0.2, "rev-vdW-DF2": -0.21, "optB88-vdW": -0.29, "HSE06-D3(BJ)": -0.23, "ωB97M-V": -0.24, "spread": "0.09 eV (45%)"}, "loss_by_heat": {"equation": "C₂H₅O* + H* → EtOH", "doubts": ["Some of these results are doubtful; see the notes after them."], "reaction_energy_with_the_by_product_in_the_gas_eV": {"r²SCAN+rVV10": 2.22, "rev-vdW-DF2": 2.04, "optB88-vdW": 2.22, "HSE06-D3(BJ)": 2.13, "ωB97M-V": 2.23, "spread": "0.19 eV (9%)"}, "vibrations": "calculated", "log10_rate_per_molecule_per_second": {"r²SCAN+rVV10": [-3.4, 0.7, 3.0], "rev-vdW-DF2": [-1.8, 1.7, 3.7], "optB88-vdW": [-3.4, 0.9, 3.3], "HSE06-D3(BJ)": [-2.7, 0.9, 3.1], "ωB97M-V": [-3.6, 0.3, 2.6], "spread": [1.8, 1.4, 1.1]}, "notes_on_the_results": {"doubts": ["Another proposed path, which might be lower, came to nothing in DFT.", "The step C₂H₅O* + H* → EtOH uses up a cell's 1 remaining acidic H, so by itself it can take at most 1 of its 5 molecules, and only thins the layer."]}}, "loss_by_H₂": {"equation": "C₂H₅O* + H₂ → EtOH + H*", "doubts": ["Some of these results are doubtful; see the notes after them."], "reaction_energy_with_the_by_product_in_the_gas_eV": {"r²SCAN+rVV10": 1.33, "rev-vdW-DF2": 1.22, "optB88-vdW": 1.37, "HSE06-D3(BJ)": 1.21, "ωB97M-V": 1.31, "spread": "0.16 eV (12%)"}, "vibrations": "calculated", "log10_rate_per_molecule_per_second": {"r²SCAN+rVV10": [-17.4, -12.7, -9.7], "rev-vdW-DF2": [-16.9, -12.3, -9.4], "optB88-vdW": [-17.4, -12.7, -9.7], "HSE06-D3(BJ)": [-17.2, -12.5, -9.5], "ωB97M-V": [-18.4, -13.4, -10.3], "spread": [1.5, 1.1, 0.9]}, "notes_on_the_results": {"doubts": ["One of its bonds parts where no saddle was located, so its saddle is that of another stage."]}}, "notes_on_the_results": {"doubts": ["By r²SCAN+rVV10 this form wouldn't be taken up in 100 s at 100 Pa and then stay for a second, between 100 and 300 °C, so the layer may not form."]}}}, "precursor_on_a_full_layer": {"Ru(0001)": {"note": "These take the layer as given, though r²SCAN+rVV10 doesn't show it to stay at 250 or 400 or 550 °C.", "cell": "1.57 nm², with 172 atoms in the slab and its layer, 2×2 k-points and a cutoff of 540 eV", "doubts": ["Some of these results are doubtful; see the notes after them."], "not_searched": ["The products of scission of its Mo–Cl bond didn't keep their bonds as DFT relaxed them."], "whole_molecule": {"held_by": "the charge that it has traded with the surface, with no bond or hydrogen bond, going by distances", "shortest_distances_Å": {"its Cl to an inhibitor's H": 2.74}, "height_of_its_Mo_above_the_undisturbed_layer's_highest_heavy_atom_Å": 2.3, "bader_charge_of_the_bound_molecule_e": -0.78, "binding_energy_eV": {"r²SCAN+rVV10": -1.75, "rev-vdW-DF2": -1.43, "optB88-vdW": -1.66, "spread": "0.32 eV (18%)"}, "vibrations": "estimated", "desorption": {"log10_prefactor_per_second_at_400_C": 16.8, "log10_rate_constant_per_second": {"r²SCAN+rVV10": [1.3, 4.8, 7.0], "rev-vdW-DF2": [4.4, 7.2, 9.0], "optB88-vdW": [2.2, 5.5, 7.5], "spread": [3.1, 2.4, 2.0]}}}, "notes_on_the_results": {"doubts": ["The whole precursor binds more strongly once it has entered between the inhibitors, which is listed as a reaction.", "The bound precursor is partly or wholly an ion, with no bond to the face or the layer. Such ions repel, so this binding holds only for about one to a cell, and doesn't show that they would fill the sites. No hybrid checked that transfer of charge, which semilocal functionals tend to overstate."]}}, "SiO₂": {"note": "These take the layer as given, though r²SCAN+rVV10 doesn't show it to stay at 250 or 400 or 550 °C.", "cell": "1.45 nm², with 131 atoms in the slab and its layer, 1×1 k-points and a cutoff of 540 eV", "not_searched": ["The clean face's reaction MoCl₅ → MoCl₄* + Cl* wasn't searched here."], "whole_molecule": {"held_by": "no bond or hydrogen bond, going by distances", "shortest_distances_Å": {"its Cl to an inhibitor's H": 2.81}, "height_of_its_Mo_above_the_undisturbed_layer's_highest_heavy_atom_Å": 0.0, "bader_charge_of_the_bound_molecule_e": 0.0, "binding_energy_eV": {"r²SCAN+rVV10": -0.63, "rev-vdW-DF2": -0.55, "optB88-vdW": -0.85, "HSE06-D3(BJ)": -0.81, "spread": "0.30 eV (48%)"}, "vibrations": "estimated", "desorption": {"log10_prefactor_per_second_at_400_C": 16.5, "log10_rate_constant_per_second": {"r²SCAN+rVV10": [11.9, 13.0, "at once"], "rev-vdW-DF2": [12.6, "at once", "at once"], "optB88-vdW": [9.7, 11.2, 12.2], "HSE06-D3(BJ)": [10.1, 11.6, 12.4], "spread": [2.9, null, null]}}}, "fastest_reaction_by_r²SCAN+rVV10_at_400_C": {"equation": "[C₂H₅O]* + MoCl₅ → Cl* + [C₂H₅O]MoCl₄, where the inhibitor's group is in square brackets", "sort": "an attack at the O that anchors the inhibitor, with a ligand going to the face's Si", "lengths_at_its_top_Å": {"Mo–Cl, parting": 2.57, "O–Si, parting": 2.4, "Mo–O, forming": 1.91, "Cl–Si, forming": 2.2}, "reaction_energy_with_the_by_product_in_the_gas_eV": {"r²SCAN+rVV10": -0.01, "rev-vdW-DF2": 0.01, "optB88-vdW": 0.09, "HSE06-D3(BJ)": -0.03, "spread": "0.12 eV"}, "desorption_barrier_of_the_by_product_eV": {"r²SCAN+rVV10": 0.77, "rev-vdW-DF2": 0.71, "optB88-vdW": 1.03, "HSE06-D3(BJ)": 0.89, "spread": "0.32 eV (42%)"}, "vibrations": "calculated and estimated", "log10_prefactor_per_second_at_400_C": 11.1}, "other_reactions": [{"equation": "O–H* + MoCl₅ → O–MoCl₄* + HCl", "doubts": ["Some of these results are doubtful; see the notes after them."], "r²SCAN+rVV10": {"reaction_energy_with_the_by_product_in_the_gas_eV": 0.05}, "notes_on_the_results": {"doubts": ["Other bonds changed too, or an inhibitor was pushed up, and the energies include that."]}}]}}, "precursor_on_a_layer_with_one_molecule_missing": {"Ru(0001)": {"note": "These take the layer as given, though r²SCAN+rVV10 doesn't show it to stay at 250 or 400 or 550 °C.", "cell": "1.57 nm², with 164 atoms in the slab and its layer, 2×2 k-points and a cutoff of 540 eV", "doubts": ["Some of these results are doubtful; see the notes after them."], "not_searched": ["No further reaction was searched, since in the learned potential the precursor reacts freely with the face itself."], "whole_molecule": {"held_by": "bonding of its Mo to the face's Ru and bonding of its Cl to the face's Ru", "shortest_distances_Å": {"its Cl to the face's Ru": 2.38, "its Mo to the face's Ru": 2.41}, "height_of_its_Mo_above_the_undisturbed_layer's_highest_heavy_atom_Å": -1.8, "bader_charge_of_the_bound_molecule_e": -1.22, "binding_energy_eV": {"r²SCAN+rVV10": -4.93, "rev-vdW-DF2": -4.15, "optB88-vdW": -4.25, "spread": "0.78 eV (16%)"}, "vibrations": "estimated", "desorption": {"log10_prefactor_per_second_at_400_C": 18.6, "log10_rate_constant_per_second": {"r²SCAN+rVV10": [-28.1, -17.7, -11.1], "rev-vdW-DF2": [-20.6, -11.9, -6.3], "optB88-vdW": [-21.6, -12.6, -6.9], "spread": [7.5, 5.8, 4.8]}}}, "fastest_reaction_by_r²SCAN+rVV10_at_400_C": {"equation": "MoCl₅ → MoCl₄* + Cl*", "doubts": ["Some of these results are doubtful; see the notes after them."], "sort": "scission of its Mo–Cl bond", "lengths_at_its_top_Å": {"Mo–Cl, parting": 3.13}, "reaction_energy_eV": {"r²SCAN+rVV10": -4.53, "rev-vdW-DF2": -3.62, "optB88-vdW": -3.72, "spread": "0.91 eV (20%)"}, "vibrations": "from the clean face and estimated", "log10_prefactor_per_second_at_400_C": 13.2, "notes_on_the_results": {"doubts": ["By r²SCAN+rVV10 at 400 °C its product mostly falls back, so its rate rests on the assumed further step, and would be higher if that is quicker, as when its parts move apart on the metal or one of them desorbs.", "Its saddle wasn't followed down to the reactants and the products.", "The search moved inhibitors by up to 4.1 Å across the face, and the energies include that. No barrier to those moves was calculated, so the layer may block more than this shows."]}}, "notes_on_the_results": {"doubts": ["The search moved inhibitors by up to 3.1 Å across the face, and the energies include that. No barrier to those moves was calculated, so the layer may block more than this shows."]}}, "SiO₂": {"note": "These take the layer as given, though r²SCAN+rVV10 doesn't show it to stay at 250 or 400 or 550 °C.", "cell": "1.45 nm², with 125 atoms in the slab and its layer, 1×1 k-points and a cutoff of 540 eV", "not_searched": ["The clean face's reaction MoCl₅ → MoCl₄* + Cl* wasn't searched here."], "whole_molecule": {"held_by": "bonding of its Mo to the face's O", "shortest_distances_Å": {"its Mo to the face's O": 2.25}, "height_of_its_Mo_above_the_undisturbed_layer's_highest_heavy_atom_Å": 1.5, "bader_charge_of_the_bound_molecule_e": -0.09, "binding_energy_eV": {"r²SCAN+rVV10": -1.08, "rev-vdW-DF2": -0.94, "optB88-vdW": -1.16, "HSE06-D3(BJ)": -1.12, "spread": "0.22 eV (20%)"}, "vibrations": "estimated", "desorption": {"log10_prefactor_per_second_at_400_C": 17.6, "log10_rate_constant_per_second": {"r²SCAN+rVV10": [7.7, 9.9, 11.3], "rev-vdW-DF2": [9.0, 11.0, 12.2], "optB88-vdW": [6.9, 9.3, 10.8], "HSE06-D3(BJ)": [7.4, 9.7, 11.1], "spread": [2.1, 1.7, 1.4]}}}, "other_reactions": [{"equation": "[C₂H₅O]* + MoCl₅ → Cl* + [C₂H₅O]MoCl₄, where the inhibitor's group is in square brackets", "r²SCAN+rVV10": {"reaction_energy_with_the_by_product_in_the_gas_eV": -0.03}}]}}, "comparison": {"about": "These are calculated steps on ideal slabs, and no forecast of whether or where a film grows, even where the methods agree. A rule that we built on such steps called 22 of 50 published cases of selective deposition rightly (44%), where always saying “no selectivity” gets 25. What follows comes from the same states as the rates above. The precursor's uptake is how often an empty site gains it for at least a second. Where the bound molecule stays that long, every collision is assumed to count, less any that a calculated saddle before that state turns back. Otherwise it's the collisions times the chance of its likeliest reaction that leaves its central atom there. It has a range where a product can fall back or carry that atom off, or where the whole molecule, if it ignored its neighbours, would fill most sites but leaves within a second, as the further step that uses that state up takes a second or no time. Where r²SCAN+rVV10 has a by-product leave within that second, its calculated exit is the further step, and gives no range. By our own criterion the inhibitor stays where a lone molecule takes the layer's form within 100 s at 100 Pa, and then can't return to the gas within a second. A form that loses an H to a metal, or an acidic one to a bare metallic nitride's N or a metal's adsorbed O (whose hop to the metal is assumed), stays instead unless it's over 0.2 eV uphill in free energy, with that H adsorbed or gone as H₂ at 0.1 Pa, and always where we lack the H's energy. The layer is then taken to be complete, unless heat removes one of its molecules, or takes one over the top of a scission on a metal (other than a β hydrogen's), within a second, which may only thin it, and the precursor then has no rate. Nor has it where a form that wouldn't last crosses such a top, or loses one of two fragments other than H, sooner than it returns to the gas. Otherwise, where no form stays the surface is taken to be clean, though a few molecules may still break there, and where only another form does, whose layer wasn't calculated, the precursor has no rate. A layer is full by our own cut-off on what a further molecule gains, and a missing molecule's site is as it was before the inhibitor came. Further bonds, cross-links and reactions of a molecule's leftover ligands are left out, and only a few sorts of loss were searched. A form that has given off a by-product is assumed not to return, though on a hydroxylated oxide it might, by taking a neighbouring OH's proton.", "the_inhibitor's_fate": {"Ru(0001)": {"r²SCAN+rVV10": ["thins or decomposes", "thins or decomposes", "thins or decomposes"], "rev-vdW-DF2": ["thins or decomposes", "thins or decomposes", "thins or decomposes"], "optB88-vdW": ["thins or decomposes", "thins or decomposes", "thins or decomposes"]}, "SiO₂": {"r²SCAN+rVV10": ["reacts too slowly to stay", "is thinned by heat", "is thinned by heat"], "rev-vdW-DF2": ["reacts too slowly to stay", "reacts too slowly to stay", "is thinned by heat"], "optB88-vdW": ["reacts too slowly to stay", "is thinned by heat", "is thinned by heat"], "HSE06-D3(BJ)": ["reacts too slowly to stay", "reacts too slowly to stay", "reacts too slowly to stay"], "ωB97M-V": ["reacts too slowly to stay", "reacts too slowly to stay", "reacts too slowly to stay"]}}, "log10_of_the_precursor's_uptake_on_Ru(0001)_over_that_on_SiO₂": {"without the inhibitor": {"r²SCAN+rVV10": [1.0, 1.8, 2.2], "rev-vdW-DF2": [2.0, 2.5, 2.8], "optB88-vdW": [0.0, 0.4, 1.0], "spread": [2.0, 2.1, 1.8]}}, "at_400_C": {"the inhibitor": "By r²SCAN+rVV10, on Ru(0001) the inhibitor thins or decomposes, and on SiO₂ it is thinned by heat. On Ru(0001) the layer's form lasts only if the H that it loses is carried off. On Ru(0001) heat removes a better-held molecule of the layer in about 10^-9 s (C₂H₅O* → C₂H₄O + H*, +1.3 eV). What that leaves can differ from the calculated gap. On SiO₂ heat removes a better-held molecule of the layer in very roughly 10^-1 s (C₂H₅O* + H* → EtOH, +2.2 eV), but that uses up the acidic H, and so only thins it. What that leaves can differ from the calculated gap. By rev-vdW-DF2, HSE06-D3(BJ) and ωB97M-V, on SiO₂ it reacts too slowly to stay.", "without the inhibitor": "By r²SCAN+rVV10, on Ru(0001) the precursor binds by 6.0 eV and stays, and is assumed to be taken up at every collision, which is an upper limit, as any barrier on its way in is left out. On SiO₂ the precursor is taken up by reacting (O–H* + MoCl₅ → O–MoCl₄* + HCl), at about 10^2 s⁻¹. On SiO₂ that reaction may have an easier way than the one that is given, so the rate may be too low. Its calculated uptake is at least tenfold faster on Ru(0001) by r²SCAN+rVV10 and rev-vdW-DF2, but within tenfold on the two by optB88-vdW. It's over 1 s⁻¹ on both by all 3 methods."}}, "run_times": {"about": "Measured hours of all the calculations that this pair draws on, most of which other records share. A card is a GPU.", "programs": ["dft", "dft", "PET-MAD-S 1.6.0", "simple-dftd3 1.7"], "r²SCAN+rVV10": {"core_hours": 1747.94, "card_hours": 0.29}, "rev-vdW-DF2": {"core_hours": 239.73}, "optB88-vdW": {"core_hours": 209.08}, "HSE06-D3(BJ)": {"core_hours": 1.73, "card_hours": 0.27}, "ωB97M-V": {"core_hours": 0.88, "card_hours": 0.2}, "searches, and other runs": {"core_hours": 704.1, "card_hours": 0.25}}}